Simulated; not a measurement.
{"step": "SiF2I* → SiF2* + I*", "face": "Mo₅Si₃(110)", "about": "Part of a network of reactions for the thermal atomic layer deposition of Mo5Si3 on itself. The slab was cut from the crystal at rev-vdW-DF2's lattice (a = 9.661, c = 4.905 Å), and is 6.8 Å thick, with its lowest 39% of atoms held and Si outermost. In rev-vdW-DF2 it had the lowest surface energy of 18 endings of 3 low-index faces that aren't polar, each in its smallest cell, at chemical potentials midway between those of the film's equilibria with its two neighbouring solids. In rev-vdW-DF2's tests of this slab with Cl, CO and an adatom, a finer k-mesh than the energies' moved an energy of adsorption by up to 0.01 eV (0.7%), a wider cell (where the site was the same) by 0.010 eV (0.5%), and more held layers by 0.11 eV (5.8%), where the percentages are of those energies' mean size.", "method": "Plane-wave PAW DFT in our DFT code. rev-vdW-DF2 made the structures and vibrations, from starts that learned potentials proposed, and r²SCAN+rVV10, optB88-vdW and RPBE are single points on those structures. optB88-vdW is close kin to rev-vdW-DF2, so their agreement shows little, and RPBE has no dispersion, so it binds large fragments too weakly. A star marks what is adsorbed. Each fragment is alone in its cell on a clean face, where a film that grows is crowded and rough. Energies are electronic, with no zero-point energy unless they say so. The slab is Mo30Si24, with its lowest 21 atoms held, in a cell of 1.01 nm² by 22.5 Å, with a dipole correction. Its k-mesh is 2×2 shifted for structures and 3×3 for energies, which are extrapolated from a Gaussian smearing of 0.2 eV. Each energy had a search for lower electronic states. rev-vdW-DF2's also tested for a magnet, and the other methods have spin only where it found one. Wavenumbers are with the slab held still, so by the reduced mass the stretch of a bond to one of its atoms is too low, by up to about half where that atom is much the lighter. Reactants and products are each at their lowest found, and apart, from runs that aren't among those timed here. Atoms count as bonded within 1.22 times the sum of their covalent radii plus 0.1 Å, and hollows of different stacking aren't told apart.", "search": "The learned potential PET-MAD began 18 scans and 40 guesses with the bonds half made, and refined the lowest, which it also tried at 24 other places. Another learned potential climbed from 32 copies of the lowest tops. DFT tried 3 of the lowest paths, and a lower one may exist. Moves between sites and conformers are taken to be faster than the step. One calculator jumped between all these structures, which is the likely cause of any warning on its trajectory's energy.", "known_errors": ["Against 15 barriers of small molecules on Ru, Rh, Ir and NiAl, derived from measurements (three are those of functionals that match molecular beams, one of them RPBE), the mean absolute error was 0.41 eV (46% of the mean size) in rev-vdW-DF2, 0.50 (55%) in r²SCAN+rVV10, 0.35 (39%) in optB88-vdW and 0.16 (18%) in RPBE. On average rev-vdW-DF2 put the 7 from the gas 0.56 eV (77%) too low, the 5 splittings on the surface 0.29 eV (31%) too low and the 3 recombinations 0.28 eV (22%) too high. In rev-vdW-DF2, 29 differences between them of over 0.2 eV (0.87 on average) were 58% off, and 86% had the right sign. So rev-vdW-DF2 missed our pass mark (0.2 eV and 25%, with differences under 50% off and 85% right in sign). RPBE met it. Trends between faces are barely tested. No measured case had a halogen, a precursor or a large ligand, or was on Mo or a silicide.", "A random 162 steps were searched again on PET-MAD alone, about three times as hard and from another seed. In rev-vdW-DF2 its top was over 0.1 eV lower (about 14% of a typical barrier) in 24, and that much higher in 11. Only 10 of the lower ones were converged saddles that lead to the products, and those were at most 0.5 eV lower.", "As a test of the program alone, VASP made r²SCAN+rVV10 single points on the same structures for 1099 steps of smaller fragments without spin. Its barriers differed from our DFT code's by a mean 0.004 eV (0.6% of their mean size), and by at most 0.03."], "outcome": "The top is a saddle that was converged on DFT's forces, with a negative curvature along its mode. DFT relaxations from its two sides gave the structures before and after it. Those could stop at 0.05 eV/Å, so either may be a shelf and no true minimum.", "top_above_the_reactants_eV": {"r²SCAN+rVV10": 0.24, "optB88-vdW": 0.23, "RPBE": 0.27}, "reaction_energy_eV": {"rev-vdW-DF2": -1.02, "r²SCAN+rVV10": -1.06, "optB88-vdW": -1.02, "RPBE": -0.98, "range": "0.08 eV, 8% of their mean size (0.04 eV without RPBE)", "signs": "agree"}, "rates": {"about": "By transition-state theory, at kT/h over the highest in free energy of the top and the two sides, with no tunnelling, diffusion or count of equivalent paths. Where two fragments meet, a constant is per site, and is to be multiplied by both coverages. The adsorbate's atoms vibrate harmonically on a rigid slab, with imaginary modes and those under 50 cm⁻¹ raised to that, which understates the entropy of what is loosely bound.", "°C": [200, 300, 400], "forward": {"rev-vdW-DF2_zero_point_change_to_the_top_eV": -0.01, "rev-vdW-DF2_prefactor_over_the_top_at_300_°C_per_s": "2.6e+12", "log10_rate_constant_per_s": {"rev-vdW-DF2": [9.9, 10.4, 10.7], "r²SCAN+rVV10": [10.0, 10.4, 10.7], "optB88-vdW": [10.1, 10.5, 10.8], "RPBE": [9.7, 10.2, 10.5], "range": [0.4, 0.3, 0.3], "range_without_RPBE": [0.2, 0.1, 0.1]}}, "backward": {"rev-vdW-DF2_zero_point_change_to_the_top_eV": -0.01, "rev-vdW-DF2_prefactor_over_the_top_at_300_°C_per_s": "1.9e+12", "log10_rate_constant_per_s": {"rev-vdW-DF2": [-1.2, 1.2, 2.8], "r²SCAN+rVV10": [-1.5, 0.9, 2.6], "optB88-vdW": [-0.9, 1.4, 3.0], "RPBE": [-1.0, 1.3, 3.0], "range": [0.6, 0.5, 0.4], "range_without_RPBE": [0.6, 0.5, 0.4]}}}, "in_rev-vdW-DF2": {"apart": {"SiF2I*": "Si to 1 Mo and 1 Si; I to 1 Mo", "SiF2*": "Si to 2 Mo", "I*": "I to 2 Mo"}, "along_the_path": {"before": {"eV_against_the_top_on_the_structures_mesh": -0.19, "parting_Si2–I4_Å": 2.51, "bonded": "Si to 2 Mo; F to 1 Mo"}, "top": {"eV_against_the_top_on_the_structures_mesh": 0.0, "parting_Si2–I4_Å": 2.69, "bonded": "Si to 1 Mo"}, "after": {"eV_against_the_top_on_the_structures_mesh": -1.3, "parting_Si2–I4_Å": 4.99, "bonded": "Si to 2 Mo; I to 2 Mo"}}, "at_the_top": {"bonds_to_the_slab_Å": {"Si2–Mo(s)": [2.48]}, "own_bonds_Å": {"F1–Si2": 1.61, "Si2–F3": 1.64, "Si2–I4": 2.69}, "bader_charge_e": -0.38, "bader_charges_e": {"F1": -0.86, "Si2": 1.74, "F3": -0.88, "I4": -0.39}, "work_function_eV": {"clean": 4.92, "with_it": 5.32}, "d_band_centre_of_the_bonded_atoms_when_clean_eV": -0.32, "largest_move_of_a_slab_atom_Å": 0.17, "wavenumbers_cm-1": "31i 29 55 72 129 149 160 178 275 344 743 828", "structure_Å": "F1 0.00 0.00 2.76; Si2 -0.92 -0.21 1.45; F3 -1.75 -1.56 1.85; I4 -2.85 1.54 2.11; Mo(s) 0.02 -0.12 -0.85"}}, "run_times": ["a search for a fragment's poses with the learned potential PET-MAD (58 atoms): 344 s on 16 vCPUs (AMD EPYC).", "a search for a step's saddles with the learned potential PET-MAD (58 atoms): 610 s on 16 vCPUs (AMD EPYC).", "rev-vdW-DF2 search for a saddle and its ends in our DFT code, with the learned potential PET-MAD choosing the steps, 2 runs (58 atoms): 255 to 837 s each on 16 vCPUs (AMD EPYC).", "rev-vdW-DF2 relaxation of a slab in our DFT code (54 atoms): 20 s on 16 vCPUs (AMD EPYC).", "rev-vdW-DF2 single point on a slab in our DFT code, with a search for lower electronic states, 3 runs (54 to 58 atoms): 14 to 303 s each on 16 vCPUs (AMD EPYC, Intel Xeon).", "r²SCAN+rVV10 single point on a slab in our DFT code, with a search for lower electronic states, 2 runs (54 to 58 atoms): 105 to 139 s each on 16 vCPUs (Intel Xeon).", "optB88-vdW single point on a slab in our DFT code, with a search for lower electronic states, 2 runs (54 to 58 atoms): 19 to 74 s each on 16 vCPUs (AMD EPYC, Intel Xeon).", "RPBE single point on a slab in our DFT code, with a search for lower electronic states, 2 runs (54 to 58 atoms): 16 to 33 s each on 16 vCPUs (AMD EPYC).", "searches for saddles and their ends with a learned potential, and not DFT (58 atoms): 17 s on one shared H100.", "rev-vdW-DF2 force constants of an adsorbate by finite differences in our DFT code (58 atoms): 183 s on 16 vCPUs (AMD EPYC)."]}